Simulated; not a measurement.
{"material": "PdTe₂ on GaSb(110)", "family": "metallic compounds on III–V and II–VI semiconductors", "design": {"semiconductor": "GaSb", "face": "(110)", "contact": "PdTe2"}, "name": "PdTe₂ on GaSb(110)", "semiconductor": "GaSb", "semiconductor_face": "(110)", "contact": "PdTe2", "contact_structure": "relaxed from COD 2004955", "contact_space_group": "P-3m1", "spin": "none, so any magnetic order is left out", "terminating_element": null, "segregated_element": null, "method": "Periodic cells of alternating semiconductor and contact, each with two interfaces and its own orientation of the contact, which takes the strain. The learned potential PET-MAD chose each cell's endings and arrangement. Our DFT code then relaxed all but the semiconductor's middle in r²SCAN (PAW, 480 eV). That build's own runs of the bulk crystals set its energies and levels against tables of the crystals' lattices, energies of formation and HSE06 band edges. Those tables and the comparison with measurements were made beforehand, with older builds of our DFT code. The potential searched cell 1 twice, on slabs with 6 and with 12 Å of the contact, and the first structure was kept unless the second was over 0.02 J/m² lower by that potential. A barrier joins r²SCAN's Fermi level to the bulk's HSE06 band edges through the electrostatic potential in that middle, with spin–orbit coupling in the valence edge. It and the interface energy are means of the cell's two interfaces. The interface energy is against the bulk semiconductor and the strained contact, whose strain energy is the learned potential's, at the chemical potentials given, which are in the middle of any range that is left free, and against the pure element for any added atoms. That with no reservoir has each cell at the potentials that favour it least, of those that the two crystals allow. A relaxation has settled once its forces are under 0.12 eV/Å and the next step promises under 0.03 eV, or once they are under 0.35 eV/Å and two steps have gained under 0.03 eV.", "check_against_measurements": {"summary": "This method failed its comparison with measurements on such contacts. Against 47 published barriers of cleanly laid contacts on III–V crystals, nearly all pure metals and two on an antimony-covered face, it was 0.30 eV off (root mean square), and 0.19 eV too low on average. The difference between two contacts on one crystal was 0.22 eV off, which is worse than the 0.17 eV of predicting none, though the difference between two semiconductors under one metal did beat that. These compounds, the ordered alloys and interface energies are unchecked. So these values are this method's, and aren't known to be a real contact's.", "properties": {}}, "notes": ["every interface is clean and at 0 K; the search lets the outer 3 to 4 Å of each crystal mix, which for a reactive metal can take up most or all of the contact, as that may be only 11 Å thick", "the search is short and can miss the lowest arrangement, and the barriers have no image lowering or band bending", "the k-mesh is shifted to leave out the zone's centre, so states at a band's very edge aren't sampled; a negative barrier means that the Fermi level lies in the band, and its size is rough", "VASP supplied the band edges' small steps from the k-mesh to the true extrema, and the spin–orbit shift"], "caution": "Some of these results are doubtful; see the notes after them.", "electron_barrier_eV": 0.26, "hole_barrier_eV": 0.28, "hse06_band_gap_eV": 0.54, "interface_energy_J_per_m2": 0.38, "interface_energy_with_no_reservoir_J_per_m2": 0.51, "values_are": "means over the cells", "cells_without_a_result": 0, "barrier_standard_error_eV": 0.17, "barrier_standard_error_is": "from these cells' scatter", "chemical_potentials_against_the_elements_eV": {"Ga": -0.23, "Sb": -0.23, "Pd": -0.51, "Te": -0.25}, "cells": [{"contact_face": "(01-11)", "contact_strains_percent": [6.5, -2.9], "area_angstrom2": 106.4, "formula": "Ga56Pd20Sb55Te41", "electron_barrier_eV": 0.43, "hole_barrier_eV": 0.11, "interface_energy_J_per_m2": 0.37, "k_mesh": [4, 2, 1], "largest_force_eV_per_angstrom": 0.082, "relaxation_settled": true, "thickest_mixed_layer_angstrom": 0.2, "contact_atoms": 61, "contact_atoms_over_3.6_angstrom_from_the_semiconductors": 41, "structure_from_the_learned_potential": {"lattice_angstrom": [[8.672, 0.0, 0.0], [0.0, 12.264, 0.0], [-0.305, 3.587, 45.433]], "species": ["Pd", "Pd", "Pd", "Pd", "Te", "Te", "Te", "Te", "Te", "Te", "Te", "Te", "Pd", "Pd", "Pd", "Pd", "Te", "Te", "Te", "Te", "Sb", "Sb", "Sb", "Ga", "Te", "Ga", "Ga", "Ga", "Ga", "Ga", "Sb", "Sb", "Ga", "Sb", "Sb", "Ga", "Sb", "Sb", "Sb", "Ga", "Ga", "Ga", "Ga", "Sb", "Ga", "Ga", "Sb", "Sb", "Ga", "Sb", "Sb", "Ga", "Sb", "Sb", "Sb", "Sb", "Ga", "Ga", "Ga", "Ga", "Sb", "Sb", "Sb", "Sb", "Ga", "Ga", "Ga", "Ga", "Sb", "Sb", "Sb", "Sb", "Ga", "Ga", "Ga", "Ga", "Sb", "Sb", "Sb", "Sb", "Ga", "Ga", "Ga", "Ga", "Sb", "Sb", "Sb", "Sb", "Ga", "Ga", "Ga", "Ga", "Sb", "Sb", "Sb", "Sb", "Ga", "Ga", "Ga", "Ga", "Sb", "Sb", "Sb", "Sb", "Ga", "Ga", "Ga", "Ga", "Ga", "Ga", "Ga", "Ga", "Sb", "Sb", "Sb", "Sb", "Sb", "Sb", "Sb", "Sb", "Ga", "Ga", "Ga", "Ga", "Ga", "Ga", "Ga", "Ga", "Sb", "Sb", "Sb", "Sb", "Te", "Te", "Te", "Te", "Pd", "Pd", "Pd", "Pd", "Te", "Te", "Te", "Te", "Te", "Te", "Te", "Te", "Pd", "Pd", "Pd", "Pd", "Te", "Te", "Te", "Te", "Te", "Te", "Te", "Te", "Pd", "Pd", "Pd", "Pd", "Te", "Te", "Te", "Te", "Te", "Te", "Te", "Te"], "cartesian_positions_angstrom": [[5.53, 5.982, -19.878], [1.198, 5.985, -19.868], [3.164, 12.115, -19.785], [7.502, 12.115, -19.785], [3.366, 4.274, -19.657], [7.709, 4.273, -19.596], [5.319, 10.41, -19.528], [0.981, 10.408, -19.521], [5.649, 5.896, -17.207], [1.36, 5.908, -17.174], [3.005, 12.05, -17.075], [7.35, 12.045, -17.075], [3.519, 4.229, -16.923], [7.874, 4.282, -16.882], [5.133, 10.405, -16.81], [0.787, 10.396, -16.799], [1.382, 2.5, -16.569], [5.681, 2.51, -16.563], [2.962, 8.596, -16.551], [7.282, 8.596, -16.548], [8.398, 4.764, -14.167], [4.628, 10.718, -14.107], [0.29, 10.691, -14.092], [6.269, 3.194, -14.04], [4.059, 4.738, -14.02], [1.812, 3.18, -14.01], [6.79, 9.22, -13.973], [2.479, 9.221, -13.973], [0.048, 0.056, -12.005], [4.39, 0.039, -11.992], [6.517, 1.561, -11.97], [2.2, 1.555, -11.969], [8.639, 6.144, -11.908], [2.168, 7.63, -11.9], [6.494, 7.633, -11.892], [4.307, 6.134, -11.766], [8.654, 10.762, -9.814], [4.313, 10.756, -9.804], [0.035, 4.583, -9.759], [2.143, 9.219, -9.775], [6.485, 9.224, -9.77], [2.196, 3.043, -9.759], [6.551, 3.041, -9.758], [4.373, 4.552, -9.678], [4.336, 12.257, -7.6], [8.673, 12.248, -7.601], [2.168, 7.683, -7.598], [6.513, 7.683, -7.598], [0.008, 6.136, -7.59], [2.166, 1.52, -7.587], [6.512, 1.519, -7.585], [4.343, 6.154, -7.565], [0.0, 10.731, -5.42], [0.0, 4.599, -5.42], [4.336, 10.731, -5.42], [4.336, 4.599, -5.42], [2.168, 3.066, -5.42], [2.168, 9.198, -5.42], [6.504, 3.066, -5.42], [6.504, 9.198, -5.42], [2.168, 1.533, -3.252], [2.168, 7.665, -3.252], [6.504, 1.533, -3.252], [6.504, 7.665, -3.252], [4.336, 6.132, -3.252], [4.336, 0.0, -3.252], [0.0, 6.132, -3.252], [0.0, 0.0, -3.252], [4.336, 4.599, -1.084], [4.336, 10.731, -1.084], [0.0, 4.599, -1.084], [0.0, 10.731, -1.084], [6.504, 9.198, -1.084], [6.504, 3.066, -1.084], [2.168, 9.198, -1.084], [2.168, 3.066, -1.084], [6.504, 7.665, 1.084], [6.504, 1.533, 1.084], [2.168, 7.665, 1.084], [2.168, 1.533, 1.084], [0.0, 0.0, 1.084], [0.0, 6.132, 1.084], [4.336, 0.0, 1.084], [4.336, 6.132, 1.084], [0.0, 10.731, 3.252], [0.0, 4.599, 3.252], [4.336, 10.731, 3.252], [4.336, 4.599, 3.252], [2.168, 3.066, 3.252], [2.168, 9.198, 3.252], [6.504, 3.066, 3.252], [6.504, 9.198, 3.252], [2.168, 1.533, 5.42], [2.168, 7.665, 5.42], [6.504, 1.533, 5.42], [6.504, 7.665, 5.42], [4.336, 6.132, 5.42], [4.336, 0.0, 5.42], [0.0, 6.132, 5.42], [0.0, 0.0, 5.42], [4.332, 10.729, 7.582], [8.668, 10.729, 7.582], [-0.002, 4.596, 7.583], [4.334, 4.596, 7.584], [6.5, 9.192, 7.599], [2.164, 9.192, 7.6], [2.166, 3.059, 7.601], [6.502, 3.059, 7.601], [-0.004, 12.259, 9.75], [4.332, 12.259, 9.75], [8.664, 6.125, 9.752], [4.328, 6.126, 9.752], [6.499, 7.661, 9.777], [2.162, 7.661, 9.778], [2.162, 1.53, 9.782], [6.498, 1.53, 9.782], [0.012, 10.718, 11.905], [4.348, 10.718, 11.906], [4.306, 4.581, 11.907], [8.642, 4.581, 11.908], [6.514, 9.188, 11.967], [2.178, 9.188, 11.968], [6.476, 3.052, 11.978], [2.14, 3.052, 11.978], [4.325, 12.244, 14.06], [-0.011, 12.243, 14.06], [-0.001, 6.116, 14.054], [4.335, 6.114, 14.055], [6.456, 7.7, 14.178], [2.121, 7.7, 14.179], [6.54, 1.571, 14.195], [2.203, 1.571, 14.195], [8.241, 10.692, 16.234], [3.906, 10.692, 16.234], [4.755, 4.57, 16.243], [0.419, 4.571, 16.242], [5.984, 8.911, 16.582], [1.648, 8.912, 16.584], [2.682, 2.791, 16.62], [7.018, 2.791, 16.62], [0.583, 1.218, 17.221], [4.919, 1.218, 17.221], [3.681, 7.311, 17.246], [8.018, 7.31, 17.242], [1.364, 9.104, 19.37], [5.699, 9.097, 19.366], [3.119, 2.953, 19.483], [7.456, 2.951, 19.483], [0.786, 1.138, 19.839], [5.124, 1.14, 19.839], [7.53, 7.192, 19.83], [3.194, 7.2, 19.835], [7.16, 11.61, 19.987], [0.781, 5.369, 20.035], [2.825, 11.611, 19.985], [5.109, 5.364, 20.033], [2.948, 7.014, 22.509], [5.132, 0.923, 22.518], [7.282, 7.01, 22.49], [0.797, 0.925, 22.518], [5.106, 5.266, 22.713], [7.301, 11.438, 22.674], [0.77, 5.269, 22.714], [2.964, 11.436, 22.673], [0.808, 9.701, 22.865], [2.94, 3.541, 22.932], [5.149, 9.7, 22.864], [7.279, 3.543, 22.931], [5.051, 5.136, 25.387], [7.389, 11.278, 25.341], [0.714, 5.143, 25.39], [3.049, 11.278, 25.339]]}, "structure_relaxed_in_r2scan": {"lattice_angstrom": [[8.672, 0.0, 0.0], [0.0, 12.264, 0.0], [-0.274, 3.352, 45.504]], "species": ["Pd", "Pd", "Pd", "Pd", "Te", "Te", "Te", "Te", "Te", "Te", "Te", "Te", "Pd", "Pd", "Pd", "Pd", "Te", "Te", "Te", "Te", "Sb", "Sb", "Sb", "Ga", "Te", "Ga", "Ga", "Ga", "Ga", "Ga", "Sb", "Sb", "Ga", "Sb", "Sb", "Ga", "Sb", "Sb", "Sb", "Ga", "Ga", "Ga", "Ga", "Sb", "Ga", "Ga", "Sb", "Sb", "Ga", "Sb", "Sb", "Ga", "Sb", "Sb", "Sb", "Sb", "Ga", "Ga", "Ga", "Ga", "Sb", "Sb", "Sb", "Sb", "Ga", "Ga", "Ga", "Ga", "Sb", "Sb", "Sb", "Sb", "Ga", "Ga", "Ga", "Ga", "Sb", "Sb", "Sb", "Sb", "Ga", "Ga", "Ga", "Ga", "Sb", "Sb", "Sb", "Sb", "Ga", "Ga", "Ga", "Ga", "Sb", "Sb", "Sb", "Sb", "Ga", "Ga", "Ga", "Ga", "Sb", "Sb", "Sb", "Sb", "Ga", "Ga", "Ga", "Ga", "Ga", "Ga", "Ga", "Ga", "Sb", "Sb", "Sb", "Sb", "Sb", "Sb", "Sb", "Sb", "Ga", "Ga", "Ga", "Ga", "Ga", "Ga", "Ga", "Ga", "Sb", "Sb", "Sb", "Sb", "Te", "Te", "Te", "Te", "Pd", "Pd", "Pd", "Pd", "Te", "Te", "Te", "Te", "Te", "Te", "Te", "Te", "Pd", "Pd", "Pd", "Pd", "Te", "Te", "Te", "Te", "Te", "Te", "Te", "Te", "Pd", "Pd", "Pd", "Pd", "Te", "Te", "Te", "Te", "Te", "Te", "Te", "Te"], "cartesian_positions_angstrom": [[5.55, 6.102, -19.956], [1.227, 6.12, -19.978], [3.172, 12.26, -19.843], [7.512, 12.254, -19.842], [3.186, 4.344, -19.795], [7.514, 4.327, -19.658], [5.097, 10.468, -19.546], [0.754, 10.454, -19.541], [5.606, 5.928, -17.322], [1.364, 5.907, -17.336], [2.874, 12.123, -17.194], [7.225, 12.121, -17.185], [3.524, 4.248, -17.056], [7.875, 4.344, -16.954], [4.995, 10.478, -16.834], [0.656, 10.461, -16.828], [1.432, 2.567, -16.583], [5.743, 2.592, -16.561], [2.869, 8.677, -16.555], [7.183, 8.698, -16.553], [8.364, 4.793, -14.204], [4.694, 10.709, -14.118], [0.363, 10.69, -14.107], [6.258, 3.208, -13.988], [4.065, 4.766, -14.017], [1.807, 3.222, -13.99], [6.858, 9.23, -13.924], [2.543, 9.219, -13.929], [0.044, 0.052, -12.023], [4.371, 0.027, -12.009], [6.503, 1.545, -11.944], [2.193, 1.563, -11.964], [8.657, 6.128, -11.907], [2.183, 7.616, -11.87], [6.514, 7.619, -11.868], [4.323, 6.125, -11.749], [8.648, 10.767, -9.824], [4.305, 10.755, -9.812], [0.045, 4.573, -9.76], [2.136, 9.224, -9.766], [6.481, 9.231, -9.769], [2.204, 3.042, -9.75], [6.561, 3.038, -9.745], [4.383, 4.544, -9.67], [4.338, 12.253, -7.606], [8.676, 12.245, -7.606], [2.166, 7.68, -7.598], [6.513, 7.684, -7.6], [0.006, 6.134, -7.598], [2.17, 1.515, -7.584], [6.515, 1.513, -7.58], [4.344, 6.153, -7.567], [0.0, 10.731, -5.42], [0.0, 4.599, -5.42], [4.336, 10.731, -5.42], [4.336, 4.599, -5.42], [2.168, 3.066, -5.42], [2.168, 9.198, -5.42], [6.504, 3.066, -5.42], [6.504, 9.198, -5.42], [2.168, 1.533, -3.252], [2.168, 7.665, -3.252], [6.504, 1.533, -3.252], [6.504, 7.665, -3.252], [4.336, 6.132, -3.252], [4.336, 0.0, -3.252], [0.0, 6.132, -3.252], [0.0, 0.0, -3.252], [4.336, 4.599, -1.084], [4.336, 10.731, -1.084], [0.0, 4.599, -1.084], [0.0, 10.731, -1.084], [6.504, 9.198, -1.084], [6.504, 3.066, -1.084], [2.168, 9.198, -1.084], [2.168, 3.066, -1.084], [6.504, 7.665, 1.084], [6.504, 1.533, 1.084], [2.168, 7.665, 1.084], [2.168, 1.533, 1.084], [0.0, 0.0, 1.084], [0.0, 6.132, 1.084], [4.336, 0.0, 1.084], [4.336, 6.132, 1.084], [0.0, 10.731, 3.252], [0.0, 4.599, 3.252], [4.336, 10.731, 3.252], [4.336, 4.599, 3.252], [2.168, 3.066, 3.252], [2.168, 9.198, 3.252], [6.504, 3.066, 3.252], [6.504, 9.198, 3.252], [2.168, 1.533, 5.42], [2.168, 7.665, 5.42], [6.504, 1.533, 5.42], [6.504, 7.665, 5.42], [4.336, 6.132, 5.42], [4.336, 0.0, 5.42], [0.0, 6.132, 5.42], [0.0, 0.0, 5.42], [4.328, 10.728, 7.581], [8.664, 10.728, 7.581], [-0.005, 4.597, 7.581], [4.331, 4.597, 7.58], [6.497, 9.194, 7.598], [2.161, 9.194, 7.598], [2.163, 3.063, 7.6], [6.499, 3.063, 7.6], [-0.011, 12.268, 9.739], [4.324, 12.269, 9.739], [8.662, 6.133, 9.742], [4.326, 6.133, 9.74], [6.495, 7.666, 9.775], [2.159, 7.666, 9.775], [2.155, 1.534, 9.778], [6.492, 1.533, 9.777], [-0.0, 10.731, 11.893], [4.334, 10.732, 11.892], [4.303, 4.582, 11.888], [8.64, 4.584, 11.891], [6.502, 9.198, 11.962], [2.166, 9.196, 11.963], [6.472, 3.051, 11.977], [2.135, 3.05, 11.978], [4.328, 12.258, 14.054], [-0.01, 12.249, 14.06], [-0.024, 6.133, 14.031], [4.315, 6.129, 14.026], [6.447, 7.7, 14.16], [2.113, 7.698, 14.163], [6.532, 1.575, 14.197], [2.192, 1.574, 14.2], [8.327, 10.63, 16.215], [4.005, 10.643, 16.214], [4.641, 4.529, 16.212], [0.298, 4.544, 16.224], [6.075, 8.858, 16.561], [1.748, 8.867, 16.562], [2.602, 2.756, 16.629], [6.94, 2.756, 16.63], [0.562, 1.19, 17.281], [4.902, 1.18, 17.276], [3.738, 7.27, 17.295], [8.064, 7.263, 17.306], [1.418, 9.084, 19.351], [5.733, 9.066, 19.357], [3.086, 2.907, 19.479], [7.427, 2.908, 19.476], [0.739, 1.106, 19.887], [5.086, 1.113, 19.881], [7.53, 7.168, 19.866], [3.2, 7.173, 19.862], [7.111, 11.596, 20.077], [0.748, 5.334, 20.104], [2.785, 11.604, 20.076], [5.041, 5.29, 20.101], [2.789, 7.054, 22.534], [4.955, 0.972, 22.546], [7.14, 7.056, 22.514], [0.6, 0.988, 22.55], [5.172, 5.248, 22.75], [7.352, 11.408, 22.725], [0.838, 5.234, 22.75], [3.021, 11.407, 22.722], [1.056, 9.604, 22.873], [3.201, 3.456, 22.993], [5.426, 9.565, 22.896], [7.532, 3.45, 22.982], [5.328, 5.163, 25.4], [7.603, 11.241, 25.369], [0.97, 5.146, 25.393], [3.274, 11.25, 25.36]]}}, {"contact_face": "(10-11)", "contact_strains_percent": [6.5, -2.9], "area_angstrom2": 106.4, "formula": "Ga49Pd16Sb45Te40", "electron_barrier_eV": 0.09, "hole_barrier_eV": 0.44, "interface_energy_J_per_m2": 0.39, "k_mesh": [4, 2, 1], "largest_force_eV_per_angstrom": 0.079, "relaxation_settled": true, "thickest_mixed_layer_angstrom": 2.6, "contact_atoms": 56, "contact_atoms_over_3.6_angstrom_from_the_semiconductors": 38, "structure_from_the_learned_potential": {"lattice_angstrom": [[8.672, 0.0, 0.0], [0.0, 12.264, 0.0], [-1.182, 0.609, 40.004]], "species": ["Te", "Te", "Te", "Te", "Te", "Te", "Te", "Te", "Pd", "Pd", "Pd", "Pd", "Te", "Te", "Te", "Te", "Te", "Te", "Te", "Te", "Ga", "Ga", "Ga", "Ga", "Sb", "Sb", "Sb", "Sb", "Sb", "Sb", "Ga", "Ga", "Ga", "Ga", "Ga", "Ga", "Sb", "Ga", "Ga", "Sb", "Sb", "Sb", "Sb", "Sb", "Sb", "Sb", "Ga", "Ga", "Ga", "Ga", "Sb", "Sb", "Sb", "Sb", "Ga", "Ga", "Ga", "Ga", "Sb", "Sb", "Sb", "Sb", "Ga", "Ga", "Ga", "Ga", "Sb", "Sb", "Sb", "Sb", "Ga", "Ga", "Ga", "Ga", "Sb", "Sb", "Sb", "Sb", "Ga", "Ga", "Ga", "Ga", "Sb", "Sb", "Sb", "Sb", "Ga", "Ga", "Ga", "Ga", "Sb", "Ga", "Ga", "Sb", "Ga", "Sb", "Ga", "Sb", "Ga", "Sb", "Sb", "Ga", "Ga", "Ga", "Sb", "Sb", "Te", "Sb", "Ga", "Ga", "Sb", "Ga", "Ga", "Sb", "Te", "Te", "Te", "Te", "Ga", "Te", "Te", "Pd", "Te", "Pd", "Pd", "Pd", "Te", "Te", "Te", "Te", "Te", "Te", "Te", "Te", "Pd", "Pd", "Pd", "Pd", "Te", "Te", "Te", "Te", "Te", "Te", "Te", "Te", "Pd", "Pd", "Pd", "Pd"], "cartesian_positions_angstrom": [[7.494, 3.604, -17.404], [1.208, 9.741, -17.364], [5.664, 9.535, -16.933], [3.024, 3.409, -16.945], [5.271, 0.803, -16.568], [3.355, 6.931, -16.61], [7.766, 6.89, -16.516], [0.893, 0.758, -16.512], [5.205, 3.198, -15.476], [3.457, 9.316, -15.495], [7.877, 9.258, -15.404], [0.802, 3.131, -15.404], [5.047, 5.638, -14.543], [3.607, 11.749, -14.536], [7.738, 11.72, -14.49], [0.939, 5.595, -14.488], [1.436, 9.324, -13.73], [7.245, 3.211, -13.734], [2.063, 1.684, -12.05], [6.629, 7.816, -12.046], [8.659, 12.194, -12.018], [0.033, 6.061, -12.013], [4.498, 6.161, -11.999], [4.2, 0.033, -11.999], [2.238, 7.561, -11.693], [6.459, 1.435, -11.703], [4.311, 4.595, -9.825], [4.376, 10.728, -9.825], [8.612, 4.581, -9.798], [0.074, 10.714, -9.8], [2.108, 3.057, -9.765], [6.579, 9.188, -9.764], [6.456, 3.069, -9.651], [2.231, 9.203, -9.65], [4.345, 12.244, -7.609], [4.336, 6.112, -7.61], [2.182, 1.528, -7.6], [8.661, 6.121, -7.608], [0.019, 12.253, -7.608], [6.498, 7.661, -7.6], [2.171, 7.64, -7.546], [6.509, 1.507, -7.546], [0.0, 10.731, -5.42], [0.0, 4.599, -5.42], [4.336, 10.731, -5.42], [4.336, 4.599, -5.42], [2.168, 3.066, -5.42], [2.168, 9.198, -5.42], [6.504, 3.066, -5.42], [6.504, 9.198, -5.42], [2.168, 1.533, -3.252], [2.168, 7.665, -3.252], [6.504, 1.533, -3.252], [6.504, 7.665, -3.252], [4.336, 6.132, -3.252], [4.336, 0.0, -3.252], [0.0, 6.132, -3.252], [0.0, 0.0, -3.252], [4.336, 4.599, -1.084], [4.336, 10.731, -1.084], [0.0, 4.599, -1.084], [0.0, 10.731, -1.084], [6.504, 9.198, -1.084], [6.504, 3.066, -1.084], [2.168, 9.198, -1.084], [2.168, 3.066, -1.084], [6.504, 7.665, 1.084], [6.504, 1.533, 1.084], [2.168, 7.665, 1.084], [2.168, 1.533, 1.084], [0.0, 0.0, 1.084], [0.0, 6.132, 1.084], [4.336, 0.0, 1.084], [4.336, 6.132, 1.084], [0.0, 10.731, 3.252], [0.0, 4.599, 3.252], [4.336, 10.731, 3.252], [4.336, 4.599, 3.252], [2.168, 3.066, 3.252], [2.168, 9.198, 3.252], [6.504, 3.066, 3.252], [6.504, 9.198, 3.252], [2.168, 1.533, 5.42], [2.168, 7.665, 5.42], [6.504, 1.533, 5.42], [6.504, 7.665, 5.42], [4.336, 6.132, 5.42], [4.336, 0.0, 5.42], [0.0, 6.132, 5.42], [0.0, 0.0, 5.42], [4.333, 4.511, 7.516], [6.514, 9.251, 7.553], [2.15, 9.246, 7.554], [8.671, 4.565, 7.6], [2.146, 3.01, 7.625], [8.672, 10.795, 7.636], [6.525, 3.017, 7.606], [4.328, 10.769, 7.636], [4.322, 6.217, 9.484], [2.122, 7.626, 9.646], [6.527, 7.622, 9.638], [-0.01, 6.066, 9.778], [8.673, 0.035, 9.867], [4.329, 0.027, 9.85], [2.173, 1.582, 9.906], [6.494, 1.568, 9.852], [4.335, 4.846, 11.726], [8.667, 10.467, 11.873], [2.183, 8.937, 11.909], [6.483, 8.952, 11.888], [4.326, 10.5, 11.894], [2.119, 3.291, 11.977], [6.54, 3.263, 11.905], [-0.024, 4.84, 12.133], [2.666, 2.422, 14.389], [6.567, 7.706, 14.216], [2.112, 7.657, 14.23], [8.654, 11.287, 14.546], [4.363, 6.099, 14.29], [6.011, 2.134, 14.17], [4.298, 11.196, 14.62], [-0.075, 5.826, 14.655], [8.711, 3.346, 15.558], [6.508, 10.054, 15.843], [2.171, 9.996, 15.836], [4.621, 3.984, 15.636], [4.209, 6.101, 17.17], [6.547, 12.339, 17.311], [2.13, 12.265, 17.29], [-0.142, 6.457, 17.248], [0.02, 9.395, 17.514], [1.906, 3.299, 17.952], [6.185, 3.337, 17.72], [4.395, 9.492, 17.558], [0.009, 11.913, 18.899], [4.347, 11.886, 18.851], [1.987, 5.791, 18.837], [6.346, 5.812, 18.83], [6.3, 8.262, 19.982], [2.003, 8.209, 19.98], [0.055, 2.212, 19.949], [4.368, 2.084, 19.945], [6.595, 11.536, 20.604], [2.107, 11.528, 20.589], [-0.262, 5.397, 20.607], [4.238, 5.428, 20.577], [2.033, 1.716, 21.719], [6.424, 1.734, 21.673], [4.277, 7.852, 21.71], [-0.116, 7.883, 21.658]]}, "structure_relaxed_in_r2scan": {"lattice_angstrom": [[8.672, 0.0, 0.0], [0.0, 12.264, 0.0], [-1.18, 0.564, 40.0]], "species": ["Te", "Te", "Te", "Te", "Te", "Te", "Te", "Te", "Pd", "Pd", "Pd", "Pd", "Te", "Te", "Te", "Te", "Te", "Te", "Te", "Te", "Ga", "Ga", "Ga", "Ga", "Sb", "Sb", "Sb", "Sb", "Sb", "Sb", "Ga", "Ga", "Ga", "Ga", "Ga", "Ga", "Sb", "Ga", "Ga", "Sb", "Sb", "Sb", "Sb", "Sb", "Sb", "Sb", "Ga", "Ga", "Ga", "Ga", "Sb", "Sb", "Sb", "Sb", "Ga", "Ga", "Ga", "Ga", "Sb", "Sb", "Sb", "Sb", "Ga", "Ga", "Ga", "Ga", "Sb", "Sb", "Sb", "Sb", "Ga", "Ga", "Ga", "Ga", "Sb", "Sb", "Sb", "Sb", "Ga", "Ga", "Ga", "Ga", "Sb", "Sb", "Sb", "Sb", "Ga", "Ga", "Ga", "Ga", "Sb", "Ga", "Ga", "Sb", "Ga", "Sb", "Ga", "Sb", "Ga", "Sb", "Sb", "Ga", "Ga", "Ga", "Sb", "Sb", "Te", "Sb", "Ga", "Ga", "Sb", "Ga", "Ga", "Sb", "Te", "Te", "Te", "Te", "Ga", "Te", "Te", "Pd", "Te", "Pd", "Pd", "Pd", "Te", "Te", "Te", "Te", "Te", "Te", "Te", "Te", "Pd", "Pd", "Pd", "Pd", "Te", "Te", "Te", "Te", "Te", "Te", "Te", "Te", "Pd", "Pd", "Pd", "Pd"], "cartesian_positions_angstrom": [[7.474, 3.614, -17.414], [1.208, 9.786, -17.384], [5.69, 9.54, -16.911], [2.997, 3.432, -16.917], [5.254, 0.816, -16.553], [3.37, 6.932, -16.629], [7.749, 6.936, -16.552], [0.912, 0.808, -16.532], [5.13, 3.178, -15.413], [3.53, 9.269, -15.446], [7.879, 9.272, -15.365], [0.782, 3.158, -15.378], [5.025, 5.616, -14.527], [3.625, 11.699, -14.515], [7.72, 11.726, -14.48], [0.977, 5.593, -14.467], [1.482, 9.278, -13.73], [7.194, 3.18, -13.724], [2.077, 1.711, -12.04], [6.613, 7.842, -12.032], [8.698, 12.182, -12.033], [-0.008, 6.045, -12.031], [4.486, 6.183, -11.998], [4.207, 0.047, -11.996], [2.205, 7.526, -11.667], [6.484, 1.399, -11.68], [4.32, 4.598, -9.826], [4.369, 10.731, -9.823], [8.611, 4.575, -9.802], [0.073, 10.71, -9.804], [2.12, 3.065, -9.758], [6.568, 9.195, -9.754], [6.454, 3.06, -9.66], [2.231, 9.197, -9.657], [4.349, 12.245, -7.617], [4.332, 6.111, -7.619], [2.183, 1.531, -7.595], [8.662, 6.12, -7.619], [0.019, 12.254, -7.619], [6.498, 7.662, -7.593], [2.17, 7.64, -7.542], [6.51, 1.508, -7.542], [0.0, 10.731, -5.42], [0.0, 4.599, -5.42], [4.336, 10.731, -5.42], [4.336, 4.599, -5.42], [2.168, 3.066, -5.42], [2.168, 9.198, -5.42], [6.504, 3.066, -5.42], [6.504, 9.198, -5.42], [2.168, 1.533, -3.252], [2.168, 7.665, -3.252], [6.504, 1.533, -3.252], [6.504, 7.665, -3.252], [4.336, 6.132, -3.252], [4.336, 0.0, -3.252], [0.0, 6.132, -3.252], [0.0, 0.0, -3.252], [4.336, 4.599, -1.084], [4.336, 10.731, -1.084], [0.0, 4.599, -1.084], [0.0, 10.731, -1.084], [6.504, 9.198, -1.084], [6.504, 3.066, -1.084], [2.168, 9.198, -1.084], [2.168, 3.066, -1.084], [6.504, 7.665, 1.084], [6.504, 1.533, 1.084], [2.168, 7.665, 1.084], [2.168, 1.533, 1.084], [0.0, 0.0, 1.084], [0.0, 6.132, 1.084], [4.336, 0.0, 1.084], [4.336, 6.132, 1.084], [0.0, 10.731, 3.252], [0.0, 4.599, 3.252], [4.336, 10.731, 3.252], [4.336, 4.599, 3.252], [2.168, 3.066, 3.252], [2.168, 9.198, 3.252], [6.504, 3.066, 3.252], [6.504, 9.198, 3.252], [2.168, 1.533, 5.42], [2.168, 7.665, 5.42], [6.504, 1.533, 5.42], [6.504, 7.665, 5.42], [4.336, 6.132, 5.42], [4.336, 0.0, 5.42], [0.0, 6.132, 5.42], [0.0, 0.0, 5.42], [4.332, 4.51, 7.505], [6.51, 9.258, 7.565], [2.153, 9.253, 7.565], [8.673, 4.564, 7.593], [2.145, 3.006, 7.631], [8.671, 10.798, 7.63], [6.524, 3.016, 7.608], [4.328, 10.779, 7.639], [4.326, 6.213, 9.476], [2.128, 7.631, 9.644], [6.528, 7.624, 9.635], [-0.004, 6.074, 9.768], [8.674, 0.035, 9.866], [4.324, 0.024, 9.877], [2.167, 1.587, 9.907], [6.493, 1.566, 9.845], [4.329, 4.84, 11.71], [8.661, 10.472, 11.859], [2.171, 8.936, 11.935], [6.483, 8.952, 11.905], [4.322, 10.488, 11.908], [2.1, 3.304, 11.981], [6.542, 3.278, 11.886], [-0.034, 4.878, 12.125], [2.609, 2.461, 14.396], [6.56, 7.701, 14.239], [2.115, 7.653, 14.263], [8.629, 11.283, 14.526], [4.369, 6.099, 14.302], [6.074, 2.18, 14.17], [4.304, 11.198, 14.628], [-0.084, 5.832, 14.647], [8.647, 3.363, 15.607], [6.507, 10.05, 15.842], [2.163, 9.988, 15.814], [4.618, 3.978, 15.618], [4.196, 6.117, 17.154], [6.525, 12.332, 17.311], [2.121, 12.249, 17.249], [-0.132, 6.43, 17.247], [0.009, 9.426, 17.483], [1.93, 3.327, 17.927], [6.202, 3.327, 17.69], [4.406, 9.478, 17.572], [0.019, 11.916, 18.878], [4.33, 11.868, 18.836], [2.003, 5.793, 18.843], [6.336, 5.801, 18.806], [6.281, 8.256, 19.9], [2.022, 8.179, 20.004], [0.086, 2.218, 19.914], [4.366, 2.002, 20.001], [6.648, 11.535, 20.616], [2.064, 11.532, 20.607], [-0.273, 5.416, 20.586], [4.27, 5.402, 20.586], [2.026, 1.707, 21.719], [6.434, 1.704, 21.684], [4.295, 7.836, 21.699], [-0.122, 7.878, 21.647]]}}], "notes_on_the_results": {"notes": ["at electron barriers under 0.20 eV the Fermi level is inside r²SCAN's own conduction band, whose electrons may hold the barrier up", "in 1 of its 2 cells the two crystals have mixed, so the interface isn't abrupt: the barrier there is that of the mixed layer found, and not of the contact's own crystal and face, and the interface energy includes the heat of that reaction, as far as this thin cell and short search let it go", "the search could add or remove atoms at the chemical potentials given, as if from a reservoir, and the interface energy includes what that gained; had the two crystals been their only source, with pure elements left over, the same cells would give 0.51 J/m², or less if those elements reacted in turn", "the calculated gap is 0.2 to 0.4 eV narrower than the measured one"]}, "run_times": ["structure search with the learned potential PET-MAD, 2 runs (150 to 160 atoms): 887 to 897 s each on 16 vCPUs (AMD EPYC).", "r²SCAN relaxation in our DFT code (150 atoms): 298 s on 16 vCPUs (AMD EPYC).", "r²SCAN single point in our DFT code (150 atoms): 793 s on 60 vCPUs (AMD EPYC).", "structure search with the learned potential PET-MAD (172 atoms): 1,268 s on 16 vCPUs (AMD EPYC).", "r²SCAN relaxation of a contact's cell in our DFT code (172 atoms): 795 s on 32 vCPUs (AMD EPYC).", "r²SCAN single point of a contact's cell in our DFT code (172 atoms): 139 s on 32 vCPUs (AMD EPYC).", "r²SCAN single point of the bulk semiconductor in our DFT code (2 atoms): 3 s on 16 vCPUs (AMD EPYC).", "r²SCAN single points of the bulk references in our DFT code, 5 runs (1 to 4 atoms): 3 to 6 s each on 8 vCPUs (AMD EPYC).", "r²SCAN single points of the bulk references in our DFT code (3 atoms): 6 s on 16 vCPUs (AMD EPYC)."]}